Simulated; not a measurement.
{"property": "capture of carriers at a defect's level", "host": "wurtzite GaN", "formula": "GaN", "space_group": "P6_3mc", "defect": "Sb on a site of Ga", "symbol": "Sb_Ga", "level": "(+2/+1)", "series": ["Capture at the levels of Sb_Ga in wurtzite GaN", "Capture at the (+2/+1) level of Sb_Ga in wurtzite GaN, alone and with a neighbouring defect", "Capture at the (+2/+1) level of defects on a site of Ga in wurtzite GaN", "Capture at the (+2/+1) level of Sb on a cation's site, in several hosts"], "method": "Every value is calculated by DFT, and not measured, in our plane-wave PAW DFT code. Each is under its method's name: the screened hybrid HSE06; DD-r²SCAN, which is r²SCAN with a share of 1/ε∞ = 0.184 of unscreened exact exchange; the middle-range hybrid HISS; or plain r²SCAN, whose gap is too narrow. The cell has 156 sites, on r²SCAN's lattice, with one mean-value k-point and smooth cutoffs centred on 480 eV (HSE06 and HISS) and 510 eV (DD-r²SCAN and r²SCAN). Each charge's start came from a search of many sites, shapes and spins in r²SCAN and HSE06. HSE06 relaxed those starts. To find two states that a downhill path joins, one charge's structure is then given the other charge and relaxed. Each method relaxed both states at those spins, and followed each along the line through the minima, with closed shells kept unpolarised. Lower electronic states were searched for at both minima's structures, and not at the other points. The points take a looser SCF tolerance than the default, which moved a test's energy by under 0.2 meV. Where the carrier leaves its orbital on the defect, the difference of the two curves is extended as a straight line. Levels have Kumagai and Oba's correction (Phys. Rev. B 89, 195205), and count from that method's own band edges. The ions beyond the cell are added, as a second vibration that a point charge displaces, to the relaxation energies, Huang–Rhys factors, light, barriers and cross-sections. Cross-sections follow Alkauskas, Yan and Van de Walle (Phys. Rev. B 90, 075202), on each method's anharmonic curves. All take HSE06's electron–phonon coupling with the bands within 26 meV of the edge, uncorrected for the cell's charge, and a point charge's Sommerfeld factor at HSE06's harmonic mean mass. That analysis is by our own code. There is no spin–orbit coupling, dispersion term, vibrational entropy or narrowing of the gap by vibrations.", "lab_check": {"result": "This kind missed most of the marks that were set before it was compared with measurements. Only its levels passed. The figures are HSE06's, mostly for Si, Ge and GaN, and no gate oxide or silicon nitride was checked.", "levels": "Passed in HSE06 and DD-r²SCAN, and missed in the other two. 55 of 57 were found, and missed by 0.13 eV on average (10% of the gap), and by up to 0.67. DD-r²SCAN's missed by 0.13, HISS's by 0.18 and r²SCAN's by 0.28. Differences within a host missed by 0.14 eV, which is 90% of their mean size, though those over 0.2 eV had the right sign in 93% of pairs. The only three in oxides (Ga₂O₃ and ZnO) were all about 0.4 eV too shallow (34 to 71% of their depth). HSE06's gaps of GaN and AlN are 8% too narrow, and the other hybrids' 5 to 16% too wide. Oxides' gaps may be further off.", "relaxation_energies": "Missed. 20 were too large by 0.17 eV on average (53% of the measured mean), as an offset and not a factor, and the other hybrids' were larger still. In GaN about 0.07 eV of that comes from how the measured ones are defined. Changes within a host were good to 28%, and those over 0.1 eV had the right sign in 96% of pairs. Ten phonon energies were 37% too low, largely as they leave out the ions beyond the cell.", "light": "Missed. All 16 energies were too low, by 0.45 eV on average (17%; DD-r²SCAN's missed by 12% and HISS's by 11%) and by up to 1.3 in ZnO, though changes over 0.2 eV within a host all had the right sign. Ten widths in GaN were within 11% on average, but their order was unreliable.", "cross_sections": "Missed badly. 30 of 44 got a value. The 16 that release under three times their relaxation energy were off by a median factor of 10, and by up to 10⁵. The other 14 were off by a median factor of about 6,000, and by up to 10¹⁰ or more, nearly all too low, as were all 7 at attractive centres.", "barriers": "Missed. The cross-sections' own had a value for only 11, which missed by 0.02 eV on average, or as much as their size. Of the 16 classical barriers on the curves, 8 were under 0.1 eV, and the rest were 0.12 to 2.3 eV. So a high barrier or a small cross-section here doesn't show that the real capture is slow."}, "known_error": "A random sample, of 69 levels of 25 defects, was repeated in HSE06 in a cell about twice as large, at one k-point. In gaps over 2 eV the levels moved by 0.3% of the gap on average, the relaxation energies by 1.5% of their mean and the barriers by 5% of theirs. In narrower gaps those were 1.3%, 7% and 27%, the last mostly in a few cases. Cross-sections typically moved under twofold, but at worst by over 10⁵ (in Ge). By the later, fuller set of those repeats, about one in nine distances between the minima, and one in seven Huang–Rhys factors, moved by 10% or more. Searching 26 crossings in all coordinates changed their barriers by about 20% of their mean, and lowered 5 by over 0.1 eV. In a small cell, VASP's HSE06 repeated 172 sums of the two relaxation energies to 0.3% of their mean in the wider gaps, and to 0.5% in the narrower. In one more it ended in another electronic state, and was 55% higher. A barrier that rests on an extended curve is rough. Searching 47 defects again, with three times the random moves, found a state that was over 0.1 eV lower at 5 of their 154 stable charges (3%), all in oxides.", "definitions": "Q is the mass-weighted distance along the straight line from the higher charge's minimum (x = 0) to the lower's (x = 1). A charge's relaxation energy is its energy at the other's structure above its own minimum. Its phonon energy is from the cell's curvature along Q about that minimum, and its Huang–Rhys factor counts the phonons in its relaxation. A barrier on the curves is the least classical energy at which the two states meet, with the carrier at its band's edge. Tunnelling or a crossing off the line can make a real activation energy far lower, and a repulsive centre's field adds to it. Marcus's is (released − λ)²/4λ, for the mean relaxation energy λ, where the two are within twofold. A capture is inverted if it releases more than the final charge's relaxation energy. Light's energies are vertical ones, between the level and that band's edge. They're given where they lie in the gap and both charges keep the carrier on the defect, and don't show that it glows. A width is at half height, for a Gaussian. It takes one vibration along the line for all those in the cell, and so is narrower than they would give wherever soft and stiff ones both take part. A cross-section is for direct capture by many phonons alone, into one final structure, and is the coefficient over √(3kT/m), with the density-of-states mass. It leaves out capture through excited or hydrogen-like states, other vibrations, Auger capture and light, so a real one can be far larger. The carrier is taken to be in its band, though many oxides trap holes by themselves. A host's atom between the sites, with an empty site beside it, has sometimes just swung aside by about 1 Å, with its bonds whole. A small v is a vacancy.", "band_gap_eV": {"HSE06": 3.21, "DD-r²SCAN": 3.69, "HISS": 4.06, "r²SCAN": 2.36}, "level_above_valence_band_eV": {"HSE06": 2.62, "DD-r²SCAN": 2.83, "HISS": 3.18, "r²SCAN": 1.93}, "distance_between_the_minima_u½Å": {"HSE06": 1.57, "DD-r²SCAN": 1.96, "HISS": 2.16, "r²SCAN": 1.11}, "longest_move_of_an_atom_Å": {"HSE06": 0.15, "DD-r²SCAN": 0.16, "HISS": 0.16, "r²SCAN": 0.14}, "part_of_each_relaxation_energy_from_ions_beyond_the_cell_eV": 0.14, "states": [{"charge": 2, "net_spin_μB": 0, "structure_in_HSE06": "One Sb lies on a 4-fold site of Ga, with 4 N at 1.98 to 1.99 Å.", "relaxation_energy_eV": {"HSE06": 0.85, "DD-r²SCAN": 0.96, "HISS": 1.1, "r²SCAN": 0.72}, "phonon_energy_meV": {"HSE06": 51, "DD-r²SCAN": 44, "HISS": 43, "r²SCAN": 67}, "Huang_Rhys_factor": {"HSE06": 15.0, "DD-r²SCAN": 20.0, "HISS": 24.0, "r²SCAN": 10.0}}, {"charge": 1, "net_spin_μB": 1, "structure_in_HSE06": "One Sb lies on a 4-fold site of Ga, with 4 N at 2.06 to 2.11 Å.", "relaxation_is_a_rough_one_from_an_extended_curve_in": "HSE06, DD-r²SCAN, HISS and r²SCAN", "relaxation_energy_eV": {"HSE06": 0.57, "DD-r²SCAN": 0.66, "HISS": 0.78, "r²SCAN": 0.55}, "phonon_energy_meV": {"HSE06": 42, "DD-r²SCAN": 38, "HISS": 38, "r²SCAN": 53}, "Huang_Rhys_factor": {"HSE06": 12.0, "DD-r²SCAN": 15.0, "HISS": 18.0, "r²SCAN": 9.4}}], "electron_capture": {"reaction": "Sb_Ga(+2) + e⁻ → Sb_Ga(+1)", "centre": "attractive", "energy_released_eV": {"HSE06": 0.59, "DD-r²SCAN": 0.86, "HISS": 0.88, "r²SCAN": 0.43}, "barrier_rests_on_an_extended_curve_in": "HSE06, DD-r²SCAN, HISS and r²SCAN", "barrier_on_the_curves_eV": {"HSE06": 0.0, "DD-r²SCAN": 0.02, "HISS": 0.0, "r²SCAN": 0.01}, "Marcus's_barrier_eV": {"HSE06": 0.0, "DD-r²SCAN": 0.0, "HISS": 0.0, "r²SCAN": 0.02}, "absorbed_light_that_frees_the_carrier_eV": {"HSE06": 1.44, "DD-r²SCAN": 1.82, "HISS": 1.97, "r²SCAN": 1.15}, "doubts_on_the_cross_section": "A value over 2.1e-13 cm² passes what s-wave scattering allows at 300 K, so it only shows that the capture is very fast.", "direct_multiphonon_cross_section_at_300_K_cm²": {"HSE06": 8.3e-12, "DD-r²SCAN": 7.9e-12, "HISS": 1.3e-11, "r²SCAN": 2.8e-12}, "its_range_among_the_hybrids_in_decades": 0.2, "in_HSE06": {"coupling_eV_per_u½Å": 0.4, "coupling_taken_at": "Sb_Ga(+1)", "Sommerfeld_factor_at_300_K": 15.0, "coefficient_at_300_K_cm³_per_s": 0.00022, "cross_section_cm²": {"150 K": 1.8e-11, "450 K": 5.1e-12}, "its_activation_energy_near_300_K_eV": -0.03}}, "hole_capture": {"reaction": "Sb_Ga(+1) + h⁺ → Sb_Ga(+2)", "centre": "repulsive", "energy_released_eV": {"HSE06": 2.62, "DD-r²SCAN": 2.83, "HISS": 3.18, "r²SCAN": 1.93}, "Marcus's_barrier_eV": {"HSE06": 1.28, "DD-r²SCAN": 1.26, "HISS": 1.34, "r²SCAN": 0.66}, "emitted_light_eV": {"HSE06": 1.77, "DD-r²SCAN": 1.87, "HISS": 2.08, "r²SCAN": 1.22}, "its_width_at_0_K_eV": {"HSE06": 0.52, "DD-r²SCAN": 0.52, "HISS": 0.54, "r²SCAN": 0.53}, "doubts_on_the_cross_section": "In HSE06 the capture releases over three times its relaxation energy, where one vibration gives far too little, and other routes usually take over. The coupling along the line is very weak, as it is where symmetry forbids it, so other vibrations, or a band just past the edge, may carry the capture.", "direct_multiphonon_cross_section_at_300_K_cm²": {"HSE06": "under 1e-24", "DD-r²SCAN": "under 1e-24", "HISS": "under 1e-24", "r²SCAN": 5.9e-24}, "in_HSE06": {"coupling_eV_per_u½Å": 0.0029, "coupling_taken_at": "Sb_Ga(+1)", "Sommerfeld_factor_at_300_K": 0.0056}}, "agreement_between_methods": {"the_level_lies": {"in the gap's upper half": "HSE06, DD-r²SCAN, HISS and r²SCAN"}, "the_lower_barrier_on_the_curves_is": {"the electron's": "HSE06, DD-r²SCAN, HISS and r²SCAN"}, "the_electron's_capture_is": {"inverted": "HSE06, DD-r²SCAN and HISS", "not inverted": "r²SCAN"}, "the_hole's_capture_is": {"inverted": "HSE06, DD-r²SCAN, HISS and r²SCAN"}, "range_of_λ_among_the_hybrids_as_percent_of_its_mean": 28}, "atoms_in_HSE06": {"orbital_that_takes_the_carrier": "By Löwdin's projections at x = 0.5 and one k-point, which can make like atoms differ, it has 21% on Sb1 (mostly s), 12% on N4 (mostly p), 12% on N2 (mostly p), 12% on N3 (mostly p) and 7% on N1 (mostly p), and 9% on the half of the atoms that is furthest from the defect.", "bonds_and_near_distances_that_change_most_Å_from_+2_to_+1": ["Sb1–N4 1.991 → 2.109", "N2–Sb1 1.980 → 2.089", "N3–Sb1 1.980 → 2.087", "N1–Sb1 1.979 → 2.056", "Ga2–N4 2.012 → 1.948", "Ga1–N2 2.022 → 1.962"], "columns": "atom | place at x = 0, in Å from the defect's middle | move to x = 1, in Å | moments at x = 0 and 1, in μB | Bader charges likewise", "nearest_atoms": ["Sb1 | 0.00 0.00 0.00 | -0.06 -0.04 0.03 | 0.00 0.20 | 2.42 1.98", "N1 | 1.62 0.94 -0.64 | 0.00 0.00 0.00 | 0.00 0.06 | -1.63 -1.64", "N2 | -1.62 0.94 -0.64 | -0.09 0.08 -0.07 | 0.00 0.17 | -1.63 -1.63", "N3 | 0.00 -1.87 -0.64 | 0.03 -0.11 -0.07 | 0.00 0.16 | -1.63 -1.63", "N4 | 0.00 0.00 1.99 | 0.03 0.01 0.15 | 0.00 0.17 | -1.63 -1.63", "Ga1 | -1.61 0.93 -2.66 | -0.01 0.01 0.00 | 0.00 0.01 | 1.70 1.69", "Ga2 | 1.65 0.95 2.65 | 0.00 0.00 0.03 | 0.00 0.01 | 1.70 1.69"]}, "curves_in_HSE06": {"columns": "x | Q in u½Å | the cell's energy in eV above its own minimum, of Sb_Ga(+2) | of Sb_Ga(+1). Brackets mark a point that the curve leaves out, as one charge's electrons are changing their state there or before it, and a dash one that wasn't obtained.", "points": ["-1.68 | -2.64 | 2.616 | –", "-1.26 | -1.98 | 1.415 | (2.091)", "-0.85 | -1.34 | 0.616 | (1.263)", "-0.43 | -0.68 | 0.152 | (0.731)", "0.00 | 0.00 | 0.000 | (0.395)", "0.25 | 0.39 | 0.048 | 0.244", "0.50 | 0.79 | 0.186 | 0.117", "0.75 | 1.18 | 0.407 | 0.031", "1.00 | 1.57 | 0.705 | 0.000", "1.54 | 2.42 | 1.566 | 0.154", "2.06 | 3.24 | 2.640 | 0.598", "2.62 | 4.13 | 4.011 | 1.384", "3.25 | 5.12 | 5.694 | 2.574"]}, "host_crystal": {"primitive_cell_Å": ["3.1839 0.0000 0.0000", "-1.5920 2.7574 0.0000", "0.0000 0.0000 5.1846"], "supercell_matrix": [[3, -1, 1], [-2, -3, 2], [1, -2, -2]], "nearest_image_Å": 12.6, "means_over_directions_in_r²SCAN": {"optical_permittivity": 5.43, "static_permittivity": 9.95, "mean_longitudinal_optical_phonon_meV": 91}, "masses_of_one_band_and_valley_in_HSE06": {"electron": {"density_of_states": 0.2, "harmonic_mean": 0.2}, "hole": {"density_of_states": 1.4, "harmonic_mean": 0.51}}}, "run_times": ["HSE06 relaxation and search for lower electronic states in our DFT code, 3 runs (156 atoms): 18 to 38 s each on one H100.", "HSE06 in our DFT code: both charges' relaxations, the points of both curves, and the searches for lower electronic states (156 atoms): 157 s on one H100.", "HSE06 relaxation of the perfect supercell, and band edges in the primitive cell, in our DFT code (156 atoms): 19 s on one H200.", "HSE06 electron–phonon couplings with the band edges in our DFT code (156 atoms): 121 s on one H100.", "DD-r²SCAN in our DFT code: both charges' relaxations, the points of both curves, and the searches for lower electronic states (156 atoms): 234 s on one H100.", "DD-r²SCAN relaxation of the perfect supercell, and band edges in the primitive cell, in our DFT code (156 atoms): 17 s on one H200.", "HISS in our DFT code: both charges' relaxations, the points of both curves, and the searches for lower electronic states (156 atoms): 204 s on one H100.", "HISS relaxation of the perfect supercell, and band edges in the primitive cell, in our DFT code (156 atoms): 28 s on one H200.", "r²SCAN in our DFT code: both charges' relaxations, the points of both curves, and the searches for lower electronic states (156 atoms): 1,191 s on 32 vCPUs (Intel Xeon).", "r²SCAN relaxation of the perfect supercell, and band edges in the primitive cell, in our DFT code (156 atoms): 12 s on one H200."]}